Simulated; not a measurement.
{"material": "amorphous Si₆₀H₂₇N₁₃ at 1.966 g/cm³", "nominal_atomic_percent": {"H": 27.0, "N": 13.0, "Si": 60.0}, "how_its_cells_were_made": "Learned potentials (NEPs) cooled 6 melts of about 123 atoms (starting temperature 2700 to 3300 K) at 6 to 29 K/ps, at the stated density. Of several coolings of each, the amorphous one of lowest energy was annealed by the learned potential PET-MAD. The amorphous ones were 6 from NEP89. VASP, in r²SCAN+rVV10 without spin, then relaxed each glass's atoms at 0 K. Springs hindered gas molecules from forming while it was hot. The density is an input. So fast a quench leaves far more dangling bonds than a real film has, and the composition may really crystallise or unmix.", "cell": "Number 6 of 6. One cell's values scatter about the glass's.", "atoms_in_the_cell": {"H": 34, "N": 16, "Si": 75}, "structure": {"method": "A learned potential's quench, last relaxed in r²SCAN+rVV10 by our DFT code.", "cubic_cell_side_angstrom": 12.594, "positions_angstrom": {"H": [[5.9, 11.71, 9.62], [4.29, 10.27, 8.8], [7.52, 9.23, 8.01], [5.16, 3.3, 6.81], [10.52, 6.18, 7.43], [1.15, 7.23, 8.19], [12.2, 2.38, 7.35], [4.61, 6.21, 8.2], [2.49, 7.45, 10.15], [4.94, 5.36, 12.47], [2.12, 1.48, 5.37], [8.21, 6.94, 5.9], [7.51, 10.6, 1.02], [11.31, 8.64, 9.12], [7.18, 1.35, 8.95], [9.95, 2.86, 6.67], [9.83, 8.28, 7.28], [7.86, 1.19, 12.01], [10.88, 3.55, 9.5], [9.76, 1.27, 9.86], [0.21, 4.33, 8.02], [6.16, 1.12, 5.81], [4.13, 11.33, 6.64], [4.86, 5.83, 10.3], [6.43, 2.45, 0.87], [3.06, 2.22, 6.86], [9.56, 6.52, 9.24], [8.56, 4.42, 7.94], [11.91, 4.08, 5.07], [3.17, 9.07, 7.04], [9.53, 8.12, 5.14], [8.09, 7.48, 1.35], [6.28, 4.27, 8.91], [5.82, 8.65, 9.59]], "N": [[6.02, 5.71, 6.08], [7.22, 6.23, 3.52], [1.06, 0.33, 8.12], [7.26, 3.64, 11.2], [4.45, 3.26, 10.49], [4.6, 0.65, 11.38], [3.29, 4.92, 6.03], [2.69, 2.65, 7.7], [8.94, 3.23, 0.79], [2.75, 5.13, 8.95], [2.03, 1.83, 10.45], [8.42, 4.41, 5.3], [6.31, 1.64, 9.38], [0.74, 4.7, 7.23], [3.74, 0.27, 8.77], [10.67, 5.39, 6.81]], "Si": [[9.27, 11.1, 8.67], [10.17, 11.84, 0.02], [12.06, 12.32, 11.18], [0.32, 5.48, 10.97], [10.67, 9.31, 7.95], [5.72, 3.46, 3.68], [5.49, 6.91, 7.24], [4.11, 2.09, 2.67], [5.92, 5.49, 2.58], [12.19, 5.18, 6.04], [6.8, 10.43, 12.29], [11.61, 7.1, 11.97], [11.84, 3.71, 2.02], [9.49, 0.34, 2.13], [1.67, 6.46, 9.35], [7.59, 2.56, 12.52], [11.22, 12.16, 3.53], [8.7, 11.9, 6.44], [9.66, 8.42, 11.55], [1.1, 10.55, 10.67], [3.31, 10.05, 12.13], [4.87, 11.9, 12.49], [5.31, 8.6, 2.56], [6.87, 8.07, 8.7], [12.08, 0.93, 7.58], [0.29, 9.21, 4.47], [3.95, 6.66, 3.0], [5.17, 0.4, 9.74], [9.4, 4.24, 6.72], [0.78, 0.12, 2.66], [2.34, 1.33, 8.78], [3.74, 4.85, 10.35], [6.1, 6.21, 0.31], [4.06, 8.33, 6.09], [2.33, 5.09, 12.27], [1.89, 9.0, 1.09], [2.82, 2.97, 0.83], [10.8, 6.15, 1.41], [0.71, 2.01, 1.07], [1.24, 11.15, 8.23], [10.7, 9.7, 0.81], [5.31, 8.61, 0.12], [5.15, 12.58, 2.16], [6.11, 3.23, 9.96], [0.46, 1.82, 11.3], [7.51, 10.57, 4.81], [10.7, 0.23, 9.33], [4.95, 4.37, 5.79], [0.28, 5.8, 2.55], [5.19, 9.84, 4.61], [7.56, 7.74, 2.73], [0.06, 9.12, 12.27], [1.77, 10.43, 2.93], [2.41, 4.33, 7.45], [8.05, 3.07, 4.23], [11.05, 12.19, 5.88], [8.81, 10.62, 11.0], [2.93, 6.45, 5.13], [9.9, 4.45, 12.55], [9.03, 8.99, 4.04], [3.76, 11.45, 3.73], [7.55, 1.03, 5.23], [11.51, 3.62, 10.86], [7.49, 5.86, 5.19], [7.36, 12.36, 3.2], [7.85, 5.28, 11.56], [3.56, 11.29, 8.01], [0.62, 6.82, 4.67], [2.23, 6.65, 1.42], [2.57, 0.9, 4.06], [12.3, 10.27, 6.56], [9.57, 2.7, 2.33], [3.54, 2.05, 11.39], [11.01, 9.84, 3.15], [8.4, 6.97, 10.08]]}}, "density": {"method": "It's an input.", "g_per_cm3": 1.97}, "pressure": {"method": "The static pressure at that density, in r²SCAN+rVV10 by our DFT code.", "known_error": "It was within 1.5 GPa of VASP's in 19 films. It depends on the quench, and isn't a prediction of a deposited film's stress.", "gpa": -2.1}, "thermal_conductivity": {"method": "Calculated by the harmonic theory of Allen and Feldman, in r²SCAN+rVV10 without spin, by our plane-wave PAW DFT code. That relaxed the cell's atoms again at its volume, to 0.003 eV/Å, and found its force constants by perturbation theory, at 500 eV and the k-point (¼, ¼, ¼). They were interpolated to 4×4×4 wavevectors, with the long-ranged forces of the Born charges. A mode's diffusivity sums its couplings to the others by the heat flux, and we gave that sum's delta function a Gaussian's standard deviation of 1.1 meV, which is four spacings of the lower half of the modes. The modes have Bose–Einstein statistics, and the structure is frozen at every temperature. Anharmonicity, the long free paths of sound waves, any electrons' heat and a film's interfaces are left out.", "known_error": "It failed its check, and can read far too low. For 17 films of silicon nitride, silicon and carbon at room temperature, it gave a median 0.7 of the measured value, and 0.4 to 1.0 for eight in ten. It told them apart no better than one constant does. Hydrogenated silicon came out at a third of the measured value, and a bulk diamond-like carbon at under a tenth. Three carbon films read 0.8 to 1.5 at room temperature, and 0.4 to 0.9 at 100 K.", "cautions": ["Some of these results are doubtful; see the notes after them."], "at_300_k_w_per_m_k": 0.534, "along_x_y_and_z_at_300_k_w_per_m_k": [0.573, 0.523, 0.505], "by_temperature_w_per_m_k": {"100 K": 0.318, "150 K": 0.416, "200 K": 0.474, "250 K": 0.51, "300 K": 0.534, "400 K": 0.561, "500 K": 0.576, "600 K": 0.585}, "notes_on_the_results": {"cautions": ["In this cell, halving or doubling the Gaussian changes the value at 100 K by 12%."]}}, "dielectric_response": {"method": "Perturbation theory in r²SCAN+rVV10 by our DFT code, on a shifted 2×2×2 mesh, with the ions' part from the harmonic modes at Γ. One soft mode can dominate that part in a cell.", "known_error": "These weren't checked against measurements, and defect levels in a quenched cell's gap can inflate them. In 16 cells the electronic constant was a median 7% above that of a method in VASP, and the static one 11%.", "electronic_dielectric_constant": 8.96, "static_dielectric_constant": 10.5, "mean_born_charges_e": {"H": -0.45, "N": -2.81, "Si": 0.8}}, "run_times": ["r²SCAN+rVV10 relaxation, perturbation theory with a field and Allen–Feldman sums in our DFT code (125 atoms): 2,070 s on 16 vCPUs (AMD EPYC)."]}